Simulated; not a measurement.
{"formula": "InO(OH)", "space_group": "Pmn2_1", "property": "electric field gradients and quadrupole couplings", "method": {"name": "r²SCAN", "program": "dft", "known_error": "In our tests on 74 crystals, 83 quadrupole couplings of various elements lay typically 10% from the measured ones, and within 25% four times in five, though small ones can be far off."}, "notes": ["The gradients are for atoms at rest. Vzz is the tensor's principal value of largest size. A coupling is the size of eQVzz/h, for the isotope's tabulated quadrupole moment Q (Stone, IAEA, INDC(NDS)-0833, 2021). A site's number counts its element's sites in the structure's order.", "Spin–orbit coupling is left out, which can move the gradients at and beside In. In our tests it moved some heavy elements' by next to nothing, and Bi's in Bi₂Se₃ by over half.", "Our tests had no ²H. Where water or a CH₃, NH₃ or NH₄ group turns, a measured coupling is an average, and can be far smaller.", "The remaining notes are on the crystal's structure and ground state.", "The gap in r²SCAN is typically 20 to 30% too narrow, by our tests."], "caution": "Some of these results are doubtful; see the notes after them.", "values": {"sites": {"In": {"Vzz_1e21_V_per_m2": 4.21, "asymmetry": 0.99, "isotope": "115In", "quadrupole_coupling_size_MHz": 78.5, "highest_NQR_line_MHz": 12.0}, "O1": {"Vzz_1e21_V_per_m2": -4.7, "asymmetry": 0.33, "isotope": "17O", "quadrupole_coupling_size_MHz": 2.91, "highest_NQR_line_MHz": 0.855}, "O2": {"Vzz_1e21_V_per_m2": 5.23, "asymmetry": 0.38, "isotope": "17O", "quadrupole_coupling_size_MHz": 3.23, "highest_NQR_line_MHz": 0.945}, "H": {"Vzz_1e21_V_per_m2": 2.1, "asymmetry": 0.07, "isotope": "2H", "quadrupole_coupling_size_MHz": 0.145, "highest_NQR_line_MHz": 0.111}}}, "structure": {"cell": {"a": 3.294, "b": 4.604, "c": 5.294}, "sites": [["In", "2a", 0, 0.2261, 0], ["O", "2a", 0, 0.0217, 0.3614], ["O", "2a", 0, 0.4842, 0.6377], ["H", "2a", 0, 0.3065, 0.5227]], "relaxed_in": "r²SCAN", "starting_structure": "a measured one from the Crystallography Open Database"}, "ground_state": {"method": "r²SCAN", "program": "dft", "energy_above_hull_meV_per_atom": 0, "magnetic_order": "none"}, "notes_on_the_results": {"notes": ["By Löwdin's projections, In's p orbital along the axis of Vzz holds 0.36 electrons, and the two across it 0.38 each on average. These counts move charge from anions to cations, so they compare only between sites with like neighbours, and to about 0.03 electron. In our tests an imbalance of under 0.2 electron followed the gradient poorly.", "Where the asymmetry is near 1, Vzz's sign and axis say little."]}, "run_times": {"this_property": ["r²SCAN single point with electric field gradients (8 atoms, 480 k-points): 8 s on 4 vCPUs (AMD EPYC).", "r²SCAN single point (8 atoms, 480 k-points): 10 s on 4 vCPUs (AMD EPYC).", "Together these used 72 vCPU-seconds."]}}